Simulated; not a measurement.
{"film": "amorphous In–Ga–Zn oxide (In:Ga:Zn = 2:1:1)", "defect": "none", "method": "Plane-wave PAW DFT in VASP 6.6.1, with the potentials In_d, Ga_d_GW, Zn, O and H, at 450 eV, in a periodic amorphous cell of about 72 metal atoms, made self-consistent at the one k-point (¼, ¼, ¼). Each run begins with a rough one in PBEsol, which in a charged cell gives a BRMIX warning, as it starts from neutral atoms. Every run is a single point at a structure that r²SCAN relaxed in our DFT code, in a cell that a learned potential had quenched. r²SCAN and LAK are meta-GGAs, and HSE06 is a screened hybrid. A quadrupole coupling, as NMR sees it, is C_Q = eQV_zz/h, where V_zz is the largest principal value in size of the electric field gradient at the nucleus, with the atoms at rest and no spin. η is that tensor's asymmetry, from 0 to 1, and near 1 the sign of C_Q means little. Q is 2.85783 for ²H, −25.58 for ¹⁷O, 772 for ¹¹⁵In, 107 for ⁷¹Ga and 122 for ⁶⁷Zn, in mb (Pyykkö, Mol. Phys. 116, 1328, 2018), the last good to 8%. The cores are frozen, so their polarisation is left out. Semicore r²SCAN frees the s and p shells under the metals' d shells, with their _sv_GW potentials at 520 eV. In, Ga and Zn count as bonded to O within 2.65, 2.35 and 2.5 Å, and to H within 2.45, 2.2 and 2.25, and H to O within 1.3.", "film's_making": "The film is modelled by 8 cubic, periodic and stoichiometric cells of 171 atoms, with no surface and no hydrogen of their own. A learned potential cooled each from a melt, at 10 K/ps from 1,900 to 700 K, at no pressure. r²SCAN relaxed the cells to zero pressure, though a cube keeps a shear stress of about 1 GPa, and aged them: it put a vacancy (neutral, and +2) or a proton at each O, or a hydride beside each metal atom, relaxed, undid that and relaxed again, and kept any form that was over 0.04 eV lower with no O–O or metal–metal bond. A wider search can still find lower ones. A sputtered or ALD film isn't made so, and its structure may differ.", "known_errors": "Against PySCF's r²SCAN with all electrons in 11 small molecules, the gradients at In, Ga and Zn were on average 10 to 12% too small with the usual potentials, and 2 to 4% with semicore ones, which free the next s and p shells. With either they were about 4% too small at O, and 3% too large at H. In four cells of amorphous InGaZnO₄, semicore potentials raised In's by 10%, Ga's by 9% and Zn's by 4%. No value here is corrected for that. In five defects' cells with the usual potentials, a cutoff of 600 eV or four k-points moved an element's in r²SCAN by under 1% on average. No larger cell was tried, and no second code has repeated a film.", "lab_check": "Against seven measured couplings of Zn, Ga and O in crystalline oxides and hydroxides, r²SCAN's median miss was 20%, which misses our bar of 15%, LAK's 20% and HSE06's 18%. r²SCAN's were 20 to 26% too small at three Ga, 43% at the one Zn, and up to 17% too large at three O. With semicore potentials, which we tried afterwards, its median miss was 18%. We found none at In or H, or in a film.", "summary_of": "Quadrupole couplings", "density_g/cm³": 6.1, "cells": 8, "the mean size of ¹¹⁵In's C_Q over a cell's atoms, in MHz": {"values": 8, "mean": {"r²SCAN": 197, "LAK": 195, "HSE06": 208, "semicore r²SCAN": 215}, "standard_deviation": {"r²SCAN": 9, "LAK": 9, "HSE06": 10, "semicore r²SCAN": 11}, "least": {"r²SCAN": 183, "LAK": 181, "HSE06": 193, "semicore r²SCAN": 198}, "most": {"r²SCAN": 209, "LAK": 207, "HSE06": 220, "semicore r²SCAN": 229}}, "the mean size of ¹⁷O's C_Q over a cell's atoms, in MHz": {"values": 8, "mean": {"r²SCAN": 3.5, "LAK": 3.27, "HSE06": 3.67, "semicore r²SCAN": 3.5}, "standard_deviation": {"r²SCAN": 0.21, "LAK": 0.19, "HSE06": 0.22, "semicore r²SCAN": 0.21}, "least": {"r²SCAN": 3.18, "LAK": 2.99, "HSE06": 3.32, "semicore r²SCAN": 3.18}, "most": {"r²SCAN": 3.79, "LAK": 3.53, "HSE06": 3.96, "semicore r²SCAN": 3.79}}, "the mean size of ⁶⁷Zn's C_Q over a cell's atoms, in MHz": {"values": 8, "mean": {"r²SCAN": 22.6, "LAK": 23.0, "HSE06": 23.2, "semicore r²SCAN": 23.3}, "standard_deviation": {"r²SCAN": 2.2, "LAK": 2.2, "HSE06": 2.2, "semicore r²SCAN": 2.2}, "least": {"r²SCAN": 20.0, "LAK": 20.3, "HSE06": 20.7, "semicore r²SCAN": 20.6}, "most": {"r²SCAN": 26.0, "LAK": 26.3, "HSE06": 26.8, "semicore r²SCAN": 26.7}}, "the mean size of ⁷¹Ga's C_Q over a cell's atoms, in MHz": {"values": 8, "mean": {"r²SCAN": 16.1, "LAK": 16.2, "HSE06": 16.7, "semicore r²SCAN": 17.5}, "standard_deviation": {"r²SCAN": 1.2, "LAK": 1.2, "HSE06": 1.2, "semicore r²SCAN": 1.3}, "least": {"r²SCAN": 13.9, "LAK": 14.0, "HSE06": 14.4, "semicore r²SCAN": 15.2}, "most": {"r²SCAN": 17.5, "LAK": 17.6, "HSE06": 18.2, "semicore r²SCAN": 19.1}}}